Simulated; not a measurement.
{"title": "Later ligand exchange, on hydroxylated monoclinic HfO₂(001), with 7.6 bridging OH per nm²: first Ti(OiPr)₄ binds at O–H and loses OiPr as iPrOH; and in this step the grafted group loses OiPr as iPrOH to another O–H", "sort": "later ligand exchange", "process": "Steps of this sort occur in a precursor's half-cycle of atomic layer deposition. These molecules and this surface are one of many combinations that were calculated for comparison, and need not be a working process.", "equation": "O–H* + O–Ti(OiPr)₃* → (O)₂Ti(OiPr)₂* + iPrOH", "notation": "A star marks what is bound to the surface. The atoms before a grafted atom count the surface's hydrogens that its ligands have taken, and it may be bonded to more. OiPr is isopropoxo.", "surface": "hydroxylated monoclinic HfO₂(001), with 7.6 bridging OH per nm², carrying the product of O–H* + Ti(OiPr)₄ → O–Ti(OiPr)₃* + iPrOH. Its Ti atom is bonded to two O and one OH of the face's own", "molecules": ["Ti(OiPr)₄, tetraisopropoxotitanium (TTIP)", "iPrOH, isopropanol"], "series": [{"series": "on several surfaces: first Ti(OiPr)₄ binds at X–H and loses OiPr as iPrOH; and in this step the grafted group loses OiPr as iPrOH to another X–H", "what_changes": "the surface", "here": "hydroxylated monoclinic HfO₂(001), with 7.6 bridging OH per nm²"}, {"series": "on hydroxylated monoclinic HfO₂(001), with 7.6 bridging OH per nm²: first TiL₄ binds at O–H and loses L as HL; and in this step the grafted group loses L as HL to another O–H", "what_changes": "the ligand L", "here": "OiPr"}, {"series": "on hydroxylated monoclinic HfO₂(001), with 7.6 bridging OH per nm²: Ti(OiPr)₄ loses one OiPr after another, the first as it arrives from the gas", "what_changes": "the number of ligands already lost", "here": 1}], "method": {"slab": "The slab was cut from the bulk crystal, with 4 trilayers, of which the lowest is held. Water was split on it, at places that were sought with the learned potential PET-MAD and ranked in r²SCAN+rVV10. Its back has the same ending, which is held too. The cell has r²SCAN+rVV10's own lattice constants. For this record DFT relaxed all but the 36 held atoms of the slab's 153 (Hf₃₂TiC₉H₃₆O₇₅), in a periodic cell of 10.18 by 10.37 Å at 90° (1.06 nm²) that is 30 Å high. Any DFT that went into making the slab beforehand, as for its lattice constants, was done in our DFT code, another plane-wave PAW code.", "dft": "Plane-wave PAW DFT in VASP 6.6.1, with a cutoff of 500 eV, the Γ point alone, Gaussian smearing of 0.01 eV and a dipole correction. Each gas is one molecule in a box, at the same cutoff. The PAW datasets are VASP's C_GW_new, H_GW, Hf_sv_GW, O_GW_new and Ti_sv_GW, whose projectors are applied in real space on slabs. Structures were converged on r²SCAN+rVV10's own forces, to 0.03 eV/Å unless a doubt says otherwise, by our optimiser, in which a learned potential only chooses the next point. Each energy is then a single point from a fresh start, with its total moment held at a whole number. Where a closed shell on a slab had orbitals that polarise easily, or a narrow gap, a start with opposed moments was tried too, and a triplet if that won, if the gap was narrow or, in r²SCAN+rVV10, if one atom had filled and empty levels close together. A molecule with a small gap was tried at other total moments. Other methods began from r²SCAN+rVV10's moments, and on a slab kept an open shell's total. The lowest state is given, and that search can miss a lower one. The values in HSE06-D3(BJ), rev-vdW-DF2 and RPBE are such single points on r²SCAN+rVV10's structures, and not those methods' own minima or saddles. RPBE has no dispersion term, so can put a state that dispersion binds, as it does a large adsorbed molecule, far too high. Short launches in RPBE start each run, seed its spins, and print the charges of r²SCAN+rVV10's orbitals, which they then hold still. Their energies and forces, of which VASP can warn, aren't used.", "search": "Paths were searched with the potential PET-MAD (PET-MAD-S 1.6, learned from r²SCAN without spin), with D3(BJ) added. From 36 choices of reacting atoms it relaxed 216 poses with the bonds half made, tried to climb from 33 of them to saddles, and drove the bonds from 20 other starts, and found 33 paths, repeats included. The choices were of these sorts: at an OH bonded to two Hf and one Ti, with that group's own hydrogen; at an OH bonded to two Hf, with that group's own hydrogen; at an OH bonded to two Hf, with the proton of a neighbour, an OH bonded to two Hf; at an OH bonded to two Hf and one Ti, with the proton of a neighbour, an OH bonded to two Hf; at an O atom bonded to three Hf, with the proton of a neighbour, an OH bonded to two Hf; with the proton of an OH bonded to two Hf, the Ti keeping the bonds that it has. A second learned potential made 192 further searches for saddles. 9 of the lowest paths were then tried in DFT. The record gives one that runs downhill from the gas if there is one, and otherwise the lowest, preferring those without side reactions. Each saddle has a negative curvature in DFT, and was followed down on both sides. A lower path, or another reaction altogether, may exist.", "zero_point_terms": "They are harmonic, from the vibrations of 15 atoms at and around the reacting bonds, with all the others held. Each is for r²SCAN+rVV10's own states, and needn't suit a method whose value is between others. None is given for a value whose free molecule isn't wholly among those atoms. DFT's are from central differences of 0.03 Å, which soften the turning of an X–H, so that a free H₂'s or HF's reads up to about 200i cm⁻¹. "}, "known_errors": ["This sort of step missed our check against measurements. Against 4 measured apparent activation energies, of silanes with silica's OH and of water with Al–CH₃, with zero-point terms added, r²SCAN+rVV10 was off by 0.27 eV on average (31% of their mean size), and too low in 2. On the same structures the error was 0.26 eV (30%) in HSE06-D3(BJ), 0.28 eV (33%) in rev-vdW-DF2, 0.48 eV (56%) in RPBE. Of 5 differences over 0.3 eV between those cases, r²SCAN+rVV10 had the right sign in 3, and was off by 0.45 eV (55%) on average. One reference was measured in supercritical CO₂, and one is our slope through two measured rates. No barrier of a metal precursor, or on a nitride, was checked. As a rough test of energies, one molecule's ligand exchanges in r²SCAN+rVV10 released this share of a whole cycle's measured heat, which includes the film's condensation: 72% for Al₂O₃. These checks, and any counts of repeated searches, are from calculations in our DFT code, another code. On our DFT code's structures for 81 cases, VASP's barriers and energies differed from that code's by a mean 0.016 eV in r²SCAN+rVV10 (1.4% of their mean size), by 0.009 eV or less in HSE06-D3(BJ) and RPBE (under 1%), and by 0.031 eV in rev-vdW-DF2 (3%). In the 38 quickest of 64 cases that were repeated whole, r²SCAN+rVV10's values differed by a median 0.013 eV (1%). But three of those searches ended with another path or site, and had values up to fourfold, or 1.5 eV, apart.", "In 97 random steps of this kind, searched with one potential, a second search with twice the tries found a path more than 0.1 eV lower, or one with no barrier, in 16, where barriers averaged 0.9 eV. Three slower ones hadn't ended, and neither search can find a mechanism that wasn't among its routes.", "In our DFT code, a finer k-mesh moved barriers and reaction energies by under 0.01 eV on average (under 1%), and by 0.17 eV at most.", "Energies are electronic ones, extrapolated to no smearing, with no zero-point, thermal or entropy terms and no spin–orbit coupling. They hold for this slab and coverage, and the slab's size wasn't varied for this case."], "doubts": ["Some of these results are doubtful; see the notes after them."], "reacting_bonds": {"site_and_mechanism": "at an OH bonded to two Hf and one Ti, with the proton of a neighbour, an OH bonded to two Hf", "bonds_to_form": ["H110–O135"], "bonds_to_break": ["O102–H110"], "bonds_free_to_break_or_stay": ["Ti120–O135"]}, "outcome": "Two saddles were found on the path. The path's largest rise is from the surface before the step to the products apart.", "values": [{"quantity": "barrier", "definition": "The energy of saddle 2 less that of the surface before the step. It's the path's largest rise from a minimum to a later saddle. The path itself starts 0.05 eV above the latter, and no barrier between those two was calculated. In HSE06-D3(BJ), another of the path's saddles or minima gives a larger value, which is the one given.", "eV": {"r²SCAN+rVV10": 0.7, "HSE06-D3(BJ)": 0.68, "rev-vdW-DF2": 0.73, "RPBE": 0.93}, "agreement": "The slab's 3 methods with dispersion span 0.05 eV, or 7% of r²SCAN+rVV10's value.", "zero_point_term_to_add_eV": {"r²SCAN+rVV10": -0.09}}, {"quantity": "reverse barrier, out of an earlier well", "definition": "The energy of saddle 1 less that of intermediate 1. It's the largest such rise on the way back from the path's end. In RPBE, another of the path's saddles or minima gives a larger value, which is the one given. Intermediate 1 comes before the step's own change is complete, and from the path's end back to it the largest rise is only 0.46 eV in r²SCAN+rVV10.", "eV": {"r²SCAN+rVV10": 0.56, "HSE06-D3(BJ)": 0.6, "rev-vdW-DF2": 0.47, "RPBE": 0.48}, "agreement": "The slab's 3 methods with dispersion span 0.13 eV, or 23% of r²SCAN+rVV10's value.", "zero_point_term_to_add_eV": {"r²SCAN+rVV10": -0.03}}, {"quantity": "largest rise", "definition": "Each method's own largest rise from one state to a later one, between the reactants and the products, among the states that it calculated. In r²SCAN+rVV10 it's from the surface before the step to the products apart.", "eV": {"r²SCAN+rVV10": 1.72, "HSE06-D3(BJ)": 1.62, "rev-vdW-DF2": 1.54, "RPBE": 0.93}, "agreement": "The slab's 3 methods with dispersion span 0.18 eV, or 10% of r²SCAN+rVV10's value."}, {"quantity": "reaction energy", "definition": "The energy of the products apart less that of the surface before the step. It's negative where the step releases energy. The surface after was relaxed from this path's end, and may not be in its lowest form.", "eV": {"r²SCAN+rVV10": 1.72, "HSE06-D3(BJ)": 1.62, "rev-vdW-DF2": 1.54, "RPBE": 0.3}, "agreement": "The slab's 3 methods with dispersion agree on the sign, and span 0.18 eV, or 10% of r²SCAN+rVV10's value. RPBE, without dispersion, has the same sign as r²SCAN+rVV10."}, {"quantity": "reaction energy to the lowest product found", "definition": "The same equation's energy, to the lowest product of a separate search over sites and conformers, which a learned potential proposed and DFT relaxed. No path to that product was calculated. This case's series take this value. Its route or site, before it relaxed: at an OH bonded to two Hf and one Ti, with the proton of a neighbour, an OH bonded to two Hf. In it Hf98 is bonded to O107, O92, O86, O113, O103, O135 and O83; O102 is bonded to H117, Hf97 and Hf94; O112 is bonded to Ti120, Hf97 and Hf93; H117 is bonded to O102; Ti120 is bonded to O124, O103, O108, O112 and O135.", "eV": {"r²SCAN+rVV10": 1.11, "HSE06-D3(BJ)": 0.97, "rev-vdW-DF2": 0.97, "RPBE": -0.17}, "agreement": "The slab's 3 methods with dispersion agree on the sign, and span 0.14 eV, or 13% of r²SCAN+rVV10's value. RPBE, without dispersion, has the opposite sign to r²SCAN+rVV10."}, {"quantity": "reaction energy before anything leaves", "definition": "The energy of the path's end less that of the surface before the step.", "eV": {"r²SCAN+rVV10": 0.24, "HSE06-D3(BJ)": 0.19, "rev-vdW-DF2": 0.25, "RPBE": 0.45}, "agreement": "The slab's 3 methods with dispersion agree on the sign, and span 0.06 eV, or 25% of r²SCAN+rVV10's value. RPBE, without dispersion, has the same sign as r²SCAN+rVV10.", "zero_point_term_to_add_eV": {"r²SCAN+rVV10": 0.02}}, {"quantity": "desorption energy of what leaves", "definition": "The energy of the products apart less that of the path's end. It includes the surface's relaxation afterwards, and no barrier to it was searched for.", "eV": {"r²SCAN+rVV10": 1.48, "HSE06-D3(BJ)": 1.43, "rev-vdW-DF2": 1.28, "RPBE": -0.15}, "agreement": "The slab's 3 methods with dispersion agree on the sign, and span 0.20 eV, or 14% of r²SCAN+rVV10's value. RPBE, without dispersion, has the opposite sign to r²SCAN+rVV10."}], "rate_constants": {"about": "log₁₀ of rates in s⁻¹ over one saddle at one site, by harmonic transition-state theory. Each takes its method's energies, and r²SCAN+rVV10's quantum vibrations of the atoms that the zero-point terms cover, with those under 50 cm⁻¹ raised to that. The spread is that of the methods with dispersion. It isn't the whole error, since tunnelling, other paths, anharmonic motion and the other atoms' entropy are left out. None is given where a barrier is too low for the theory, or from a molecule that the method binds by under 3kT. They haven't been checked against measurements, and aren't rates of growth or etching.", "tables": [{"of": "From the surface before the step over saddle 2. In HSE06-D3(BJ) another saddle or minimum gives a larger rise, so there the step is probably slower. The products lie above this saddle, so the whole step can be far slower.", "rates": [{"celsius": 100, "log10_per_second": {"r²SCAN+rVV10": 4.6, "HSE06-D3(BJ)": 5.6, "rev-vdW-DF2": 4.2, "RPBE": 1.5}, "spread_in_decades": 1.4}, {"celsius": 200, "log10_per_second": {"r²SCAN+rVV10": 6.4, "HSE06-D3(BJ)": 7.2, "rev-vdW-DF2": 6.1, "RPBE": 4.0}, "spread_in_decades": 1.1}, {"celsius": 300, "log10_per_second": {"r²SCAN+rVV10": 7.6, "HSE06-D3(BJ)": 8.2, "rev-vdW-DF2": 7.3, "RPBE": 5.6}, "spread_in_decades": 0.9}, {"celsius": 400, "log10_per_second": {"r²SCAN+rVV10": 8.4, "HSE06-D3(BJ)": 9.0, "rev-vdW-DF2": 8.2, "RPBE": 6.7}, "spread_in_decades": 0.8}]}]}, "notes": ["HSE06-D3(BJ)'s exact exchange is on VASP's coarser grid (PRECFOCK = Fast). "], "states": {"about": "All of these are r²SCAN+rVV10's, unless a key names another method. An atom's number is its place in the cell, and a bonded neighbour is any atom within about 1.3 times the sum of the covalent radii, which at a saddle can be a mere contact. Energies count from the surface before the step, with any arriving gas far away. An imaginary wavenumber is from DFT's curvature along a direction that the optimiser's model gave, so its size is roughly a lower limit. Stiff vibrations are the harmonic ones above 1300 cm⁻¹, of the atoms around the reacting bonds alone. A slab's gap and edges are those of the whole thin slab at its k-points, surface states and underside included, so they aren't the material's own. Where a molecule has no bound empty level, its LUMO is a state of its box. The dipole is the whole cell's, and is positive where its positive end is on top. Bader's charges are from VASP's smooth valence density, in basins that critic2 found, and in tests lay up to 0.23 e from those of our DFT code (about 6% of Si's, and 10% of H's). ", "in_order": [{"state": "the surface before the step", "is": "a minimum", "energy_eV": 0.0, "lengths_Å": {"H110–O135": 4.86, "O102–H110": 1.0, "Ti120–O135": 1.82}, "stiff_vibrations_per_cm": [1314, 1338, 2945, 2971, 3064, 3759], "bonded_neighbours_Å": {"O102": "H110 1.00, Hf97 2.12, Hf94 2.19", "H110": "O102 1.00", "Ti120": "O135 1.82, O124 1.83, O146 1.95, O103 1.99, O112 2.11, O108 2.16", "O135": "C133 1.41, Ti120 1.82"}, "bader_charges_e": {"O102": -1.35, "H110": 0.67, "Ti120": 2.31, "O135": -1.15}, "gap_eV": {"r²SCAN+rVV10": 4.04, "HSE06-D3(BJ)": 5.36}, "band_edges_from_the_vacuum_eV": {"r²SCAN+rVV10": {"highest_filled": -6.17, "lowest_empty": -2.14}, "HSE06-D3(BJ)": {"highest_filled": -6.94, "lowest_empty": -1.58}}, "dipole_e_Å": 0.41}, {"state": "the path's start", "is": "a minimum", "energy_eV": 0.05, "lengths_Å": {"H110–O135": 4.8, "O102–H110": 1.0, "Ti120–O135": 1.81}}, {"state": "saddle 1", "is": "a saddle", "energy_eV": 0.7, "lengths_Å": {"H110–O135": 3.09, "O102–H110": 0.99, "Ti120–O135": 2.33}, "angles_deg": {"O102–H110–O135": 79, "Ti120–O135–H110": 128}, "stiff_vibrations_per_cm": [1305, 1329, 2904, 3002, 3276, 3792], "bonded_neighbours_Å": {"O102": "H110 0.99, Hf97 2.11, Hf94 2.17", "H110": "O102 0.99", "Ti120": "O124 1.80, O103 1.89, O108 1.91, O146 1.96, O112 2.10, O135 2.33", "O135": "C133 1.42, Hf97 2.28, Ti120 2.33"}, "bader_charges_e": {"O102": -1.33, "H110": 0.66, "Ti120": 2.3, "O135": -1.23}, "gap_eV": {"r²SCAN+rVV10": 3.2, "HSE06-D3(BJ)": 4.51}, "dipole_e_Å": 0.46, "other_bonds_since_the_reactants": "Hf97–O135 formed"}, {"state": "intermediate 1", "is": "a minimum", "energy_eV": 0.14, "lengths_Å": {"H110–O135": 2.38, "O102–H110": 0.97, "Ti120–O135": 3.49}, "stiff_vibrations_per_cm": [1322, 1373, 2954, 2986, 3591, 3781], "bonded_neighbours_Å": {"O102": "H110 0.97, Hf97 2.10, Hf94 2.13", "H110": "O102 0.97", "Ti120": "O103 1.81, O124 1.82, O108 1.86, O146 1.90, O112 2.09", "O135": "C133 1.41, Hf97 1.99"}, "bader_charges_e": {"O102": -1.32, "H110": 0.66, "Ti120": 2.27, "O135": -1.23}, "gap_eV": {"r²SCAN+rVV10": 3.18, "HSE06-D3(BJ)": 4.5}, "dipole_e_Å": 0.47, "other_bonds_since_the_reactants": "Hf97–O135 formed"}, {"state": "saddle 2", "is": "a saddle", "energy_eV": 0.7, "lengths_Å": {"H110–O135": 1.22, "O102–H110": 1.21, "Ti120–O135": 3.59}, "angles_deg": {"O102–H110–O135": 140, "Ti120–O135–H110": 118}, "imaginary_wavenumber_per_cm": 893, "stiff_vibrations_per_cm": [1332, 1356, 1864, 2944, 3050, 3789], "bonded_neighbours_Å": {"O102": "H110 1.21, Hf94 2.02, Hf97 2.05", "H110": "O102 1.21, O135 1.22, Hf97 2.19", "Ti120": "O103 1.81, O124 1.82, O108 1.87, O146 1.90, O112 2.08", "O135": "H110 1.22, C133 1.42, Hf97 2.18"}, "bader_charges_e": {"O102": -1.29, "H110": 0.64, "Ti120": 2.26, "O135": -1.25}, "gap_eV": {"r²SCAN+rVV10": 3.46, "HSE06-D3(BJ)": 4.8}, "dipole_e_Å": 0.53, "other_bonds_since_the_reactants": "Hf97–O135 formed"}, {"state": "the path's end", "is": "a minimum", "energy_eV": 0.24, "lengths_Å": {"H110–O135": 1.02, "O102–H110": 2.47, "Ti120–O135": 3.93}, "stiff_vibrations_per_cm": [1322, 1362, 1560, 2739, 2966, 3005, 3747], "bonded_neighbours_Å": {"O102": "Hf97 1.93, Hf94 1.98", "H110": "O135 1.02", "Ti120": "O103 1.81, O124 1.82, O108 1.86, O146 1.91, O112 2.10", "O135": "H110 1.02, C133 1.45, Hf97 2.33"}, "bader_charges_e": {"O102": -1.23, "H110": 0.67, "Ti120": 2.26, "O135": -1.24}, "gap_eV": {"r²SCAN+rVV10": 3.5, "HSE06-D3(BJ)": 4.82}, "dipole_e_Å": 0.61, "other_bonds_since_the_reactants": "Hf97–O135 formed"}, {"state": "the surface after the step", "is": "a minimum", "stiff_vibrations_per_cm": [3776], "bonded_neighbours_Å": {"O102": "Hf97 1.93, Hf94 2.00", "Ti120": "O124 1.80, O103 1.82, O108 1.87, O146 1.90, O112 2.10"}, "bader_charges_e": {"O102": -1.24, "Ti120": 2.26}, "gap_eV": {"r²SCAN+rVV10": 3.67, "HSE06-D3(BJ)": 4.95}, "band_edges_from_the_vacuum_eV": {"r²SCAN+rVV10": {"highest_filled": -6.15, "lowest_empty": -2.48}, "HSE06-D3(BJ)": {"highest_filled": -6.88, "lowest_empty": -1.93}}, "dipole_e_Å": 0.48}, {"state": "the leaving gas", "is": "a molecule of C₃H₈O", "lengths_Å": {"H110–O135": 0.96}, "stiff_vibrations_per_cm": [1344, 1390, 2947, 2985, 3778], "bonded_neighbours_Å": {"H110": "O135 0.96", "O135": "H110 0.96, C133 1.43"}, "bader_charges_e": {"H110": 0.59, "O135": -1.15}, "homo_lumo_gap_eV": {"r²SCAN+rVV10": 6.26, "HSE06-D3(BJ)": 6.87}}]}, "structures": {"about": "Positions in Å of the reacting groups and the atoms that hold them, with the vacuum along +z. The slab is periodic in its plane, so two bonded atoms may be printed a cell apart. The minima and saddles are r²SCAN+rVV10's.", "the path's start": "Hf94 1.70 7.95 15.54; Hf97 -1.33 10.58 15.74; O102 0.46 9.59 16.31; O103 -4.53 9.56 16.13; O108 -2.76 11.57 16.74; H110 1.10 10.28 16.64; O112 -2.20 9.07 17.05; Ti120 -3.84 10.11 17.90; O124 -4.52 8.54 18.58; C132 -1.95 10.94 21.51; C133 -1.65 10.83 20.03; C134 -0.94 12.07 19.50; O135 -2.86 10.60 19.34; H136 -1.02 11.05 22.09; H137 -2.59 11.80 21.71; H138 -2.47 10.04 21.87; H139 -1.00 9.95 19.86; H140 -1.60 12.94 19.58; H141 -0.66 11.94 18.45; H142 -0.02 12.25 20.06; O146 -5.46 11.18 17.89", "saddle 1": "Hf94 1.69 7.93 15.55; Hf97 -1.31 10.63 15.90; O102 0.45 9.54 16.34; O103 -4.61 9.33 16.40; O108 -3.08 11.49 16.50; H110 1.09 10.18 16.74; O112 -2.26 8.91 16.97; Ti120 -3.69 10.22 17.78; O124 -3.80 9.17 19.25; C132 -1.36 10.87 20.54; C133 -0.62 10.93 19.21; C134 0.31 12.14 19.21; O135 -1.53 11.05 18.13; H136 -0.65 10.74 21.36; H137 -1.89 11.81 20.70; H138 -2.08 10.06 20.57; H139 -0.01 10.01 19.09; H140 -0.29 13.06 19.30; H141 0.90 12.19 18.30; H142 1.00 12.11 20.05; O146 -5.40 11.16 17.91", "saddle 2": "Hf94 1.67 7.96 15.50; Hf97 -1.22 10.61 15.87; O102 0.42 9.41 16.14; O103 -4.68 9.40 16.31; O108 -2.84 11.58 16.83; H110 0.40 9.98 17.20; O112 -2.32 9.03 17.01; Ti120 -3.86 10.26 17.68; O124 -3.61 9.57 19.34; C132 -0.08 10.42 20.20; C133 0.21 11.33 19.02; C134 -0.36 12.72 19.24; O135 -0.31 10.75 17.84; H136 0.38 10.80 21.12; H137 -1.16 10.33 20.35; H138 0.33 9.42 20.00; H139 1.29 11.43 18.88; H140 -1.46 12.68 19.30; H141 -0.05 13.40 18.43; H142 0.01 13.15 20.18; O146 -5.50 11.20 17.91", "the path's end": "Hf94 1.64 7.98 15.50; Hf97 -1.14 10.56 15.87; O102 0.40 9.41 16.09; O103 -4.69 9.39 16.31; O108 -2.84 11.55 16.83; H110 0.79 11.47 17.38; O112 -2.28 9.07 17.06; Ti120 -3.89 10.26 17.67; O124 -3.70 9.54 19.34; C132 0.23 9.72 19.41; C133 0.05 11.21 19.18; C134 -1.10 11.79 19.96; O135 -0.15 11.48 17.77; H136 0.52 9.53 20.45; H137 -0.71 9.19 19.22; H138 1.00 9.32 18.75; H139 0.97 11.73 19.45; H140 -2.03 11.25 19.77; H141 -1.25 12.85 19.72; H142 -0.90 11.71 21.03; O146 -5.52 11.22 17.90"}, "notes_on_the_results": {"doubts": ["This path's product lies 0.6 eV above the lowest that was found in r²SCAN+rVV10, so the rise to it is this path's alone, and the step's may be far lower."]}, "run_times": ["search for the lowest product with the learned potential PET-MAD and D3(BJ), 2 runs (153 to 165 atoms): 880 to 1,382 s each on 16 vCPUs (AMD EPYC, Intel Xeon).", "first guesses at the step's saddles with the learned potential PET-MAD and D3(BJ), 2 runs (153 to 165 atoms): 868 to 911 s each on 16 vCPUs (AMD EPYC).", "relaxations with a learned potential, and not DFT, 2 runs (141 to 153 atoms): 31 to 88 s each on one shared H100.", "checks of the proposed structures with the learned potential PET-MAD and D3(BJ), 3 runs (153 to 165 atoms): 64 to 164 s each on 8 vCPUs (AMD EPYC, Intel Xeon).", "r²SCAN+rVV10 relaxation in VASP, with the learned potential PET-MAD choosing the steps, 11 runs (120 to 153 atoms): 441 to 1,537 s each on 32 vCPUs (AMD EPYC, Intel Xeon).", "r²SCAN+rVV10 single point in VASP, after a rough start in RPBE, 16 runs (120 to 153 atoms): 559 to 2,830 s each on 32 vCPUs (AMD EPYC, Intel Xeon).", "r²SCAN+rVV10 relaxation of a molecule in VASP, with the learned potential PET-MAD choosing the steps, 4 runs (12 to 45 atoms): 175 to 8,693 s each on 8 vCPUs (AMD EPYC, Intel Xeon).", "r²SCAN+rVV10 single point of a molecule in VASP, after a rough start in RPBE, 3 runs (12 to 45 atoms): 122 to 756 s each on 8 vCPUs (AMD EPYC, Intel Xeon).", "relaxations with the learned potential PET-MAD and D3(BJ), 2 runs (141 to 153 atoms): 142 to 452 s each on 16 vCPUs (AMD EPYC).", "search for the step's paths with the learned potential PET-MAD and D3(BJ) (153 atoms): 5,178 s on 16 vCPUs (AMD EPYC).", "searches for saddles and their ends with a learned potential, and not DFT, 3 runs (153 atoms): 16 to 278 s each on one shared H100.", "turning groups about their bonds, with no energies: 3 s on 4 vCPUs (Intel Xeon).", "r²SCAN+rVV10 search for saddles and their ends in VASP, with the learned potential PET-MAD choosing the steps (153 atoms): 15,508 s on 32 vCPUs (AMD EPYC).", "rev-vdW-DF2 single point in VASP, after a rough start in RPBE, 7 runs (141 to 153 atoms): 916 to 1,892 s each on 16 vCPUs (AMD EPYC, Intel Xeon).", "RPBE single point in VASP, after a rough start in RPBE, 7 runs (141 to 153 atoms): 768 to 1,004 s each on 16 vCPUs (AMD EPYC, Intel Xeon).", "HSE06-D3(BJ) single point in VASP, after a rough start in RPBE, 7 runs (141 to 153 atoms): 2,148 to 19,353 s each on 32 vCPUs (AMD EPYC, Intel Xeon).", "rev-vdW-DF2 single point of a molecule in VASP, after a rough start in RPBE (12 atoms): 72 s on 8 vCPUs (Intel Xeon).", "RPBE single point of a molecule in VASP, after a rough start in RPBE (12 atoms): 38 s on 8 vCPUs (Intel Xeon).", "HSE06-D3(BJ) single point of a molecule in VASP, after a rough start in RPBE (12 atoms): 56 s on 8 vCPUs (Intel Xeon).", "r²SCAN+rVV10 force constants by finite differences in VASP, 6 runs (141 to 153 atoms): 7,110 to 10,494 s each on 32 vCPUs (AMD EPYC, Intel Xeon).", "r²SCAN+rVV10 force constants by finite differences in VASP (12 atoms): 1,463 s on 8 vCPUs (AMD EPYC)."]}